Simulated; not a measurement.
{"formula": "Cs2FeI4", "space_group": "P2_1/m", "property": "electric field gradients and quadrupole couplings", "method": {"name": "r²SCAN+U+rVV10 (U = 2.5 eV on Fe)", "program": "dft", "known_error": "In our tests on 74 crystals, none a known magnet or with a U, 83 quadrupole couplings lay typically 10% from the measured ones, but small ones can be far off, and in four salts with nearly degenerate d orbitals Fe's Mössbauer splittings were mostly 1.6 to 3 times too large."}, "notes": ["The gradients are for atoms at rest. Vzz is the tensor's principal value of largest size. A coupling is the size of eQVzz/h, for the isotope's tabulated quadrupole moment Q (Stone, IAEA, INDC(NDS)-0833, 2021). A site's number counts its element's sites in the structure's order.", "Spin–orbit coupling is left out, which can move the gradients at and beside I. In our tests it moved some heavy elements' by next to nothing, and Bi's in Bi₂Se₃ by over half.", "The gradients are those of the magnetic state, whose order, uneven filling of the orbitals or slight distortion can give a site a gradient or an asymmetry that the structure's symmetry forbids. Where it makes a site's atoms differ, the largest is given. An NQR line leaves out the hyperfine field of that order, which would split it.", "The remaining notes are on the crystal's structure and ground state.", "In our tests on five chlorides and bromides, the gap in r²SCAN with a U was up to 1.5 eV too narrow.", "r²SCAN+U+rVV10 can choose the wrong magnetic order, or give one to a crystal that really has none."], "caution": "The crystal's structure or ground state is in some doubt; see the notes after the results.", "values": {"sites": {"Cs1": {"Vzz_1e21_V_per_m2": 1.25, "asymmetry": 0.24, "isotope": "133Cs", "quadrupole_coupling_size_MHz": 0.103, "highest_NQR_line_MHz": 0.022}, "Cs2": {"Vzz_1e21_V_per_m2": -3.97, "asymmetry": 0.63, "isotope": "133Cs", "quadrupole_coupling_size_MHz": 0.329, "highest_NQR_line_MHz": 0.068}, "Fe": {"Vzz_1e21_V_per_m2": 19.0, "asymmetry": 0.03}, "I1": {"Vzz_1e21_V_per_m2": 22.4, "asymmetry": 0.14, "Vzz_axis": "towards a neighbouring Fe", "isotope": "127I", "quadrupole_coupling_size_MHz": 373, "highest_NQR_line_MHz": 111}, "I2": {"Vzz_1e21_V_per_m2": 24.5, "asymmetry": 0.22, "Vzz_axis": "towards a neighbouring Fe", "isotope": "127I", "quadrupole_coupling_size_MHz": 408, "highest_NQR_line_MHz": 121}, "I3": {"Vzz_1e21_V_per_m2": 21.3, "asymmetry": 0.07, "Vzz_axis": "towards a neighbouring Fe", "isotope": "127I", "quadrupole_coupling_size_MHz": 355, "highest_NQR_line_MHz": 106}}}, "structure": {"cell": {"a": 7.717, "b": 8.092, "c": 10.861, "beta": 109.92}, "sites": [["Cs", "2e", 0.1751, 0.25, 0.3995], ["Cs", "2e", 0.3074, 0.25, 0.9704], ["Fe", "2e", 0.6785, 0.25, 0.7742], ["I", "2e", 0.8471, 0.25, 0.0357], ["I", "2e", 0.9165, 0.25, 0.648], ["I", "4f", 0.4537, 0.5071, 0.7091]], "relaxed_in": "r²SCAN+U+rVV10 (U = 2.5 eV on Fe)", "starting_structure": "a calculated one from the Alexandria database"}, "ground_state": {"method": "r²SCAN+U+rVV10", "program": "dft", "energy_above_hull_meV_per_atom": 0, "magnetic_order": "antiferromagnetic"}, "notes_on_the_results": {"notes": ["By Löwdin's projections, I1's p orbital along the axis of Vzz holds 1.74 electrons, and the two across it 1.85 each on average; I2's p orbital along the axis of Vzz holds 1.73 electrons, and the two across it 1.86 each on average; I3's p orbital along the axis of Vzz holds 1.75 electrons, and the two across it 1.83 each on average. These counts move charge from anions to cations, so they compare only between sites with like neighbours, and to about 0.03 electron. In our tests an imbalance of under 0.2 electron followed the gradient poorly.", "The remaining notes are on the crystal's structure and ground state.", "The electrons with a U may settle in several states, and this is the lowest that a search found in this cell."]}, "run_times": {"this_property": ["r²SCAN+U+rVV10 single point with electric field gradients (28 atoms, 36 k-points, spin-polarised): 2.7 min on 16 vCPUs (Intel Xeon).", "r²SCAN+U+rVV10 single point (28 atoms, 36 k-points, spin-polarised): 3.0 min on 16 vCPUs (Intel Xeon).", "Together these used 90 vCPU-minutes."]}}